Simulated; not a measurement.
{"formula": "Au2ZrAl", "space_group": "Fm-3m", "property": "phonon-limited electrical resistivity", "method": {"name": "An attempt at harmonic phonons and their coupling to the electrons by linear response in r²SCAN, without spin–orbit coupling", "program": "dft", "known_error": "In our tests, several metals that have been made had an imaginary phonon in PBEsol, and of the 48 that didn't, three had one in r²SCAN."}, "structure": {"cell": {"a": 6.61}, "sites": [["Au", "8c", 0.25, 0.25, 0.25], ["Zr", "4a", 0, 0, 0], ["Al", "4b", 0.5, 0.5, 0.5]], "relaxed_in": "r²SCAN", "starting_structure": "a calculated one from the Materials Cloud three-dimensional crystals database, as copied in the data set Massive Atomic Diversity"}, "values": {"resistivity_300K_microohm_cm": null}, "ground_state": {"method": "r²SCAN", "program": "dft", "energy_above_hull_meV_per_atom": 39, "magnetic_order": "none"}, "notes_on_the_results": {"notes": ["No value is given. In r²SCAN it has an imaginary harmonic phonon, of 2.1i meV at q = (0.75, 0.25, 0.25) in the reciprocal axes of the cell that is given. The crystal may distort, or be held by its atoms' own motion, or the functional may be wrong. A mode this small can also come from too few k-points. In that phonon, Au has 70% of the atoms' mean square displacement and Zr 26%. Of the mean square motion between Au and its nearest neighbours (Zr and Al), 16% is along the bonds and the rest across them. There were 3 runs, in which the phonons' mesh, the k-points and the Fermi surface's mesh stood for supercells of the following widths. At 14, 42 and 103 Å, some phonons came out imaginary between the calculated wavevectors. At 19, 37 and 112 Å, a calculated phonon was imaginary, at 1.8i meV. At 19, 56 and 112 Å, a calculated phonon was imaginary, at 2.1i meV. Spin–orbit coupling is left out, which may matter with Au."]}, "run_times": {"this_property": ["r²SCAN single point (4 atoms, 5×5×5 k-mesh): 2 s on 4 vCPUs (AMD EPYC 9R45).", "r²SCAN relaxation (4 atoms, 8×8×8 k-mesh, 2 steps): 3 s on 4 vCPUs (Intel Xeon 6975P-C).", "r²SCAN relaxation (4 atoms, 14×14×14 k-mesh, 2 steps): 9 s on 16 vCPUs (Intel Xeon).", "r²SCAN DFPT electron–phonon coupling with its ground state, Boltzmann resistivity and Eliashberg equations, completed despite an imaginary phonon, 2 runs (4 atoms): 2.8 min (8×8×8 k-mesh, 4×4×4 q-mesh, 24×24×24 fine k- and q-mesh) and 6.3 min (9×9×9 k-mesh, 3×3×3 q-mesh, 22×22×22 fine k- and q-mesh) on 16 vCPUs (AMD EPYC).", "r²SCAN DFPT electron–phonon coupling with its ground state, Boltzmann resistivity and Eliashberg equations, completed despite an imaginary phonon (4 atoms, 12×12×12 k-mesh, 4×4×4 q-mesh, 24×24×24 fine k- and q-mesh): 4.2 min on 60 vCPUs (Intel Xeon).", "Together these used 6.7 vCPU-hours."]}}